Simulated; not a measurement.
{"formula": "Zn4Ga4Al", "space_group": "I4/mmm", "property": "relaxed structure and formation energy", "method": {"name": "r²SCAN", "program": "dft", "known_error": "On alloys and other crystals with few anions or none in our tests, it missed measured formation enthalpies by 0.05 eV per atom and volumes by 1.5% on average. Its competing phases and elements may have used any of our builds. Put on one zero, their energies agreed within 0.13 meV per atom in nine of ten, but about one magnetic run in fifty ended in another state."}, "notes": ["A learned potential took the relaxation's first steps, and DFT finished it. No distortion of lower symmetry was looked for, except any that an order of spins or orbitals brings, so the crystal may be unstable against one.", "The hull is built from a list of measured and predicted phases of these elements, in the same method. Most of those were relaxed by a learned potential and then loosely by DFT, which in a few left the potential's cell as it was.", "The states at the Fermi level are averaged over about 0.1 eV.", "The formation energy is relative to hcp Zn, α-Ga and fcc Al.", "Our list of phases has no other structure of this formula, so none was compared."], "values": {"formation_energy_eV_per_atom": 0.095, "energy_above_hull_meV_per_atom": 95, "cohesive_energy_eV_per_atom": 2.22, "band_gap_eV": 0.0, "states_at_fermi_level_per_eV_per_atom": 0.33, "unenhanced_sommerfeld_coefficient_mJ_per_K2_per_mol_of_atoms": 0.77, "density_g_per_cm3": 6.6, "volume_Å3_per_atom": 15.87, "magnetic_order": "none", "dimensions_of_bonding": 3, "is_polar": false, "nearest_neighbours_Å": {"Zn–Zn": 2.72, "Ga–Ga": 2.79, "Ga–Al": 2.82}, "neighbours": {"Zn": "5 Zn (1 at 2.72 and 4 at 2.74 Å), 6 Ga at 2.84 Å and 1 Al at 2.92 Å [cuboctahedron]", "Ga": "4 Ga (2 at 2.79 and 2 at 2.87 Å), 2 Al at 2.82 Å and 6 Zn at 2.84 Å [cuboctahedron]", "Al": "8 Ga at 2.82 Å and 4 Zn at 2.92 Å [cuboctahedron]"}, "shortest_distances_of_other_pairs_Å": {"Al–Al": 3.91}, "lowest_mixture_of_other_formulas": [{"formula": "Ga", "share_of_atoms": 0.444}, {"formula": "Zn", "share_of_atoms": 0.444}, {"formula": "Al", "share_of_atoms": 0.111}], "energy_above_that_mixture_meV_per_atom": 95}, "structure": {"cell": {"a": 8.552, "c": 3.906}, "sites": [["Zn", "8i", 0.341, 0, 0], ["Ga", "8h", 0.3322, 0.3322, 0], ["Al", "2a", 0, 0, 0]], "relaxed_in": "r²SCAN", "before_relaxation": {"source": "a calculated one from the Alexandria database", "space_group": "I4/mmm", "cell": {"a": 8.558, "c": 4.136}, "sites": [["Zn", "8i", 0.3405, 0, 0], ["Ga", "8h", 0.3335, 0.3335, 0], ["Al", "2a", 0, 0, 0]]}}, "notes_on_the_results": {"notes": ["No lower state came from starting with parallel spins."]}, "run_times": {"relaxation_and_ground_state": ["The learned potential PET-MAD, first guess at the structure, which DFT may not use (9 atoms): 16 s on 4 vCPUs (AMD EPYC).", "r²SCAN single point, 5 runs (9 atoms): from 7 s (81 k-points, spin-polarised) to 14 s (648 k-points) on 4 vCPUs (AMD EPYC), summing to 49 s.", "r²SCAN relaxation, 2 runs (9 atoms, 5 steps): 7 s (320 k-points) and 11 s (648 k-points) on 16 vCPUs (AMD EPYC).", "r²SCAN single point with band energies (9 atoms, 320 k-points, bands at 150 k-points): 7 s on 16 vCPUs (AMD EPYC).", "Together these used 11 vCPU-minutes."]}}